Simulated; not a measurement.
{"formula": "Er3CuSnS7", "space_group": "P6_3", "property": "point defect", "of": {"defect": "Al on Sn's site"}, "method": {"name": "HSE06 supercell at one k-point, with the atoms held where r²SCAN left them after a search in PBEsol, and corrected for its size", "program": "VASP 6.6.1, with our DFT code for the band gap and the permittivities, and pydefect 0.10.1 for the correction", "known_error": "Only two deep acceptors' levels were checked, which were 0.06 and 0.13 eV deeper than measured; it binds localised holes less deeply than our study in r²SCAN, by up to 2 eV in the widest gaps."}, "notes": ["Charges from +1 to −1 were calculated, in a supercell of 48 atoms whose images lie 9.6 Å apart. There, at one mean-value k-point, away from Γ, VASP relaxed nine defect structures with PBEsol, and then, with r²SCAN, the best at each charge that the defect held. A relaxation stops, often at its first step in the second functional, once it is predicted to gain under 4 meV more in the first or 8 meV in the second, and that gain is counted. One that runs out of steps may have up to 50 meV left. The size correction (after Kumagai and Oba) uses a static permittivity of 14.8 to 16.1 by axis.", "Only the nearest neighbours are listed, so longer bonds may be left out.", "The remaining notes are on the crystal's structure and ground state.", "Er is calculated as trivalent, with its 4f electrons held in the core, so their moment and levels are left out. Its PAW file is pslibrary's, regenerated with an added f projector that was set by agreement with VASP.", "r²SCAN puts Cu's and Ag's filled d levels too high, so such a compound's gap is typically 0.6 to 1.1 eV too narrow, and can close.", "The ground state's values with spin–orbit coupling are our DFT code's without it, plus the changes that VASP finds in r²SCAN, since our DFT code can't add it with our PAW files that hold 4f electrons in the core."], "caution": "Some of these results are doubtful; see the notes after them.", "structure": {"cell": {"a": 9.634, "c": 6.234}, "sites": [["Er", "6c", 0.1553, 0.3604, 0], ["Cu", "2a", 0, 0, 0.1217], ["Sn", "2b", "1/3", "2/3", 0.4358], ["S", "2b", "1/3", "2/3", 0.8182], ["S", "6c", 0.0817, 0.5592, 0.2521], ["S", "6c", 0.1191, 0.2628, 0.5859]], "relaxed_in": "r²SCAN", "starting_structure": "a calculated one from the Materials Project"}, "values": {"host_band_gap_eV": 2.48, "stable_charges": [0, -1], "further_charges_may_be_stable": true, "transition_levels": [{"charges": "0/-1", "above_valence_band_eV": null, "below_conduction_band_eV": null}]}, "ground_state": {"method": "r²SCAN", "program": "our DFT code", "energy_above_hull_meV_per_atom": 31, "magnetic_order_without_4f_moments": "none"}, "notes_on_the_results": {"notes": ["VASP then ran HSE06 on three of the defect's structures and on the perfect cell, with the atoms held. Those are the states that were stable in r²SCAN or might become so, and the hybrid hasn't tested any other charge. The valence-band top is the perfect cell's highest level, moved by r²SCAN's step from its k-point to the true top, and the gap of 2.5 eV is HSE06's by our DFT code. These values leave out spin–orbit coupling, which narrows the ground state's gap by 0.02 eV. The 4f electrons of Er are held in the core, so any band edge, level or trapping that they would bring is left out.", "A carrier is widely spread in the hybrid. In so small a cell its exchange with itself and the size correction then make its level too deep, so that isn't settled. In our tests such acceptors came out 0.15 to 0.35 eV deeper than measured.", "As the Fermi level rises through the gap, the defect's charge goes from 0 to −1. (0/−1) isn't settled, and came out 0.35 eV above the valence-band top and 2.13 eV below the conduction-band bottom. No positive state was found to be stable in the gap (but no starting structure put a second hole into the first one's distortion).", "Counting from the valence-band top, the study from r²SCAN's energies, in the same gap, has (0/−1) at 0.46 eV. That study's energy at a charge of 0 isn't plain r²SCAN's, whose self-interaction tends to spread a carrier. The trapped hole's energy is taken from its orbital, as calculated in the same structure without that carrier.", "At a charge of −1, it has 4 S at 2.25 Å, where Sn had 4 S at 2.39 Å. At a charge of 0, with one unpaired electron and 41% of the atoms' spin on one Cu, it has 4 S at 2.26 Å, where Sn had 4 S at 2.39 Å.", "At a charge of 0 a carrier has a wide orbital, which in so small a cell gains up to 0.13 eV too much by exchange with itself, so it may be bound that much less. With self-interaction taken out, the study in r²SCAN traps a hole 0.46 eV from the valence-band top, at a charge of 0. Methods can differ by half an eV or more on such a carrier, even on one structure.", "HSE06 often makes so wide a gap too narrow, by a few tenths of an eV or, in the widest, by over 2 eV, so levels may lie further from one edge or both than is given, and one just inside the true gap may be missed."]}, "run_times": {"this_property": ["Our DFT code, r²SCAN single point (24 atoms, 36 k-points): 29 s on 4 vCPUs (Intel Xeon).", "Our DFT code, HSE06 single point with band energies (24 atoms, 36 k-points, bands at 2 k-points): 4.6 min on 16 vCPUs (AMD EPYC).", "Our DFT code, r²SCAN single point with band energies (24 atoms, 45 k-points, bands at 4 k-points): 57 s on 4 vCPUs (Intel Xeon).", "Our DFT code, r²SCAN DFPT Γ-point phonons, permittivity and Born charges with their ground state (24 atoms, 45 k-points, 288-point k-mesh for the field's response in a reduced basis): 19 min on 16 vCPUs (AMD EPYC).", "pydefect, finite-size charge corrections, 14 runs: 2 to 3 s each on 4 vCPUs (AMD EPYC), summing to 37 s.", "Its runs, timed or not, include those on the perfect crystal, and the semilocal search for the defect's structures."]}}